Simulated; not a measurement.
{"formula": "AgZn2AlO4", "space_group": "I-42m", "property": "infrared spectrum", "method": {"name": "r²SCAN, from the harmonic vibrations at Γ and the Born charges", "program": "dft", "known_error": "In our tests of r²SCAN on 200 measured infrared and Raman lines of 41 crystals, half of the frequencies were within 1.6% and nine in ten within 7%, soft ones worst, but no intensity was compared with a measurement."}, "notes": ["By symmetry, the optical modes are 2A1 + 2B1, seen in Raman spectra alone; 4B2 + 6E, seen in both Raman and infrared spectra; and A2, seen in neither.", "Only a few kinds of bond are examined in naming a mode's motion, so it may also stretch others.", "The lines are at their harmonic, transverse frequencies. Stability away from Γ wasn't calculated. Intensities are areas, averaged over directions and for a mole of the formula as it's written. A relative one has the largest as 100, and is null where symmetry forbids the line. Brackets give the direction of the field that is absorbed. Only the main shares of the kinetic energy are given.", "The remaining notes are on the crystal's structure and ground state.", "r²SCAN puts Cu's and Ag's filled d levels too high, so such a compound's gap is typically 0.8 to 1.5 eV too narrow, and can close."], "values": {"infrared_active_lines": 10, "strongest_line_cm-1": 466, "its_intensity_km_per_mol": 1295, "total_intensity_km_per_mol": 4223, "highest_polar_longitudinal_frequency_cm-1": 795, "lines": [{"frequency_cm-1": 73, "symmetry": "E (⊥ c)", "relative_intensity": 0, "raman_active": true, "kinetic_energy": "Ag 55%, Zn 33%"}, {"frequency_cm-1": 80, "symmetry": "B2 (∥ c)", "relative_intensity": 0, "raman_active": true, "kinetic_energy": "Ag 66%, Zn 18%"}, {"frequency_cm-1": 132, "symmetry": "B1", "relative_intensity": null, "raman_active": true, "kinetic_energy": "Zn 97%"}, {"frequency_cm-1": 195, "symmetry": "E (⊥ c)", "relative_intensity": 1, "raman_active": true, "kinetic_energy": "Zn 88%"}, {"frequency_cm-1": 264, "symmetry": "B2 (∥ c)", "relative_intensity": 39, "raman_active": true, "kinetic_energy": "O 49%, Zn 40%", "motion": "shifts AlO₄ groups"}, {"frequency_cm-1": 273, "symmetry": "E (⊥ c)", "relative_intensity": 44, "raman_active": true, "kinetic_energy": "O 47%, Al 24%, Zn 19%", "motion": "shifts AlO₄ groups"}, {"frequency_cm-1": 354, "symmetry": "E (⊥ c)", "relative_intensity": 0, "raman_active": true, "kinetic_energy": "O 74%", "motion": "turns AlO₄ groups"}, {"frequency_cm-1": 423, "symmetry": "A1", "relative_intensity": null, "raman_active": true, "kinetic_energy": "O 100%", "motion": "bends AlO₄ groups"}, {"frequency_cm-1": 423, "symmetry": "B2 (∥ c)", "relative_intensity": 17, "raman_active": true, "kinetic_energy": "O 64%, Al 33%", "motion": "bends AlO₄ groups"}, {"frequency_cm-1": 448, "symmetry": "B1", "relative_intensity": null, "raman_active": true, "kinetic_energy": "O 97%", "motion": "bends AlO₄ groups"}, {"frequency_cm-1": 466, "symmetry": "E (⊥ c)", "relative_intensity": 100, "raman_active": true, "kinetic_energy": "O 78%, Al 15%", "motion": "bends AlO₄ groups"}, {"frequency_cm-1": 487, "symmetry": "A2", "relative_intensity": null, "raman_active": false, "kinetic_energy": "O 100%", "motion": "turns AlO₄ groups"}, {"frequency_cm-1": 688, "symmetry": "A1", "relative_intensity": null, "raman_active": true, "kinetic_energy": "O 100%", "motion": "stretches Al–O symmetrically"}, {"frequency_cm-1": 708, "symmetry": "E (⊥ c)", "relative_intensity": 78, "raman_active": true, "kinetic_energy": "O 64%, Al 36%", "motion": "stretches Al–O antisymmetrically"}, {"frequency_cm-1": 733, "symmetry": "B2 (∥ c)", "relative_intensity": 47, "raman_active": true, "kinetic_energy": "O 59%, Al 41%", "motion": "stretches Al–O antisymmetrically"}]}, "structure": {"cell": {"a": 4.816, "c": 8.355}, "sites": [["Ag", "2a", 0, 0, 0], ["Zn", "4d", 0, 0.5, 0.25], ["Al", "2b", 0, 0, 0.5], ["O", "8i", 0.2025, 0.2025, 0.3679]], "relaxed_in": "r²SCAN", "starting_structure": "a calculated one from the Alexandria database"}, "ground_state": {"method": "r²SCAN", "program": "dft", "energy_above_hull_meV_per_atom": 91, "magnetic_order": "none"}, "notes_on_the_results": {"notes": ["The Born charges, as means over directions and each element's atoms, are 1.19 for Ag, 2.20 for Zn, 2.56 for Al and −2.03 for O."]}, "run_times": {"this_property": ["r²SCAN DFPT Γ-point phonons, permittivity and Born charges with their ground state (8 atoms, 245 k-points, further k-points of its own for the field's response): 37 s on 16 vCPUs (AMD EPYC)."]}}